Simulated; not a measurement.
{"subject": "Diffusion of one Zn adatom on Mo(211)", "series": ["Adatoms on Mo(211), in which the adatom changes", "Zn adatoms on metals' bcc (211) faces, in which the substrate's metal changes"], "substrate": "The cell has Mo₈₄ and one adatom, in 10.89 × 13.34 Å at 90°, and is 23.2 Å high. It was cut from the bcc crystal (a = 3.143 Å in r²SCAN+rVV10), with close-packed rows along x, and its lowest 36 atoms are held. The clean slab was relaxed in each semilocal method, also from one random shake, which found nothing lower by over 0.02 eV. No other reconstruction was tried, whatever the real face does.", "method": {"r²SCAN+rVV10": "Plane-wave PAW in the DFT code, with a cutoff of 450 eV (the middle of a smooth one), 3 × 3 k-points centred on Γ, Gaussian smearing of 0.15 eV extrapolated to zero, and a dipole correction. Sites and saddles were run without spin, unless a test of each found a lower magnetic state. Each site and saddle is converged to 0.03 eV/Å on DFT's own forces, and each saddle's DFT curvature along its path is negative or nearly zero, unless a doubt says otherwise. Forces had an SCF tolerance of 1e-6 eV an atom, which is looser than the default. Each energy had the default, and the program's search for lower electronic states. In a magnetic slab that search keeps the order of the slab's moments.", "PBEsol": "Converged in the same way at its own lattice constant (-0.4%), with a cutoff of 420 eV. Its points began at r²SCAN+rVV10's, and it had no search of its own for other sites or paths.", "RPBE": "Converged in the same way at its own lattice constant (+1.0%), with a cutoff of 420 eV. Its points began at r²SCAN+rVV10's, and it had no search of its own for other sites or paths.", "search": "The learned potential PET-MAD-S v1.6.0 and then PET-OMat-S v1.0.0, corrected to this case's 28 r²SCAN+rVV10 points, proposed the structures. From 9 unlike places it found 1 site and traced 2 paths between sites, and 2 exchanges with one surface atom, of which DFT followed the lowest if it came within about 0.6 eV of the hops. Every energy here is DFT's, but which sites a saddle joins, and the stability of each point in other directions, rest on that corrected potential.", "left_out": "The energies have no zero-point or thermal part, and no spin–orbit coupling. The cell is neutral, and the surface has no defects but those named."}, "known_errors": ["Against 87 measured barriers on flat faces, mostly of metals, r²SCAN+rVV10's median error is 26% (0.08 eV), more often too high than too low, which misses our mark of 20%. Between cases that share an adatom or a substrate and differ by over 0.1 eV, it has the right order in 169 of 186 pairs, with a mean error of 47% of the mean difference. The measurements have errors too, and those of different laboratories sometimes differ severalfold. On the 67 that all three have, the median errors are 25% in r²SCAN+rVV10, 26% in PBEsol and 19% in RPBE.", "Against 26 measured adsorption energies of metal atoms, nearly all on metals, r²SCAN+rVV10's median error is 26% (0.53 eV; always guessing the measured median gives 15%), and it binds too strongly in 21. That misses our mark of 10%.", "A harder search from other starts, begun on another potential, was made for 24 random cases of this sort. It changed none of 31 barriers by over 0.03 eV, and 2 more had a value in only one of the searches. Rearranged structures are only met by chance, and it met one over 0.1 eV below the usual search's lowest in 1 of those cases. In one its lowest site was 1.6 eV (20%) higher.", "In 15 random cases on flat metals, two more layers with a finer k-mesh and more vacuum changed barriers by a mean of 0.01 eV (2% of their mean size) and at most 0.03 eV, and adsorption energies by a mean of 0.04 eV (1% or less of their mean size) and at most 0.14 eV. In 1 case the larger cell gave no barrier. In one more the two cells' lowest sites were unlike structures, 2.8 eV apart.", "In 11 random cases on flat metals, a wider cell changed barriers by a mean of 0.01 eV (3% of their mean size) and at most 0.07 eV, and adsorption energies by a mean of 0.04 eV (1% of their mean size) and at most 0.11 eV. In one more the two cells' lowest sites were unlike structures, 1.1 eV apart."], "meanings": "An adsorption energy is from the clean slab and the free atom, and is negative where the atom binds. A barrier for hopping is the highest saddle on the lowest route that was found from the adatom's lowest site to a copy of it, less that site's energy. A structure counts as rearranged, and not as a site, if an atom of the slab has left its place, or if the adatom lies over 2 Å below where it would touch the slab from above (by covalent radii). In an exchange the adatom takes a surface atom's place, and that atom becomes the adatom. Its barrier also counts from the lowest site.", "doubts": ["Some of these results are doubtful; see the notes after them."], "energies_eV": {"barrier for hopping, in the easiest direction": {"r²SCAN+rVV10": 0.347, "PBEsol": 0.32, "RPBE": 0.265}, "barrier for hopping, in any other direction": {"r²SCAN+rVV10": 1.123, "PBEsol": 1.079, "RPBE": 0.793}, "barrier for exchange with a surface atom": {"r²SCAN+rVV10": 1.687, "PBEsol": 1.607, "RPBE": 1.494}, "adsorption energy": {"r²SCAN+rVV10": -2.385, "PBEsol": -2.277, "RPBE": -1.464}}, "agreement_between_methods": ["The barrier for hopping spans 0.082 eV among these 3 methods, or 26% of their mean size.", "The adsorption energy spans 0.921 eV among these 3 methods, or 45% of their mean size.", "Of the easiest hop and exchange, the easiest hop is lower in r²SCAN+rVV10, PBEsol and RPBE.", "They agree on the sign of each energy that more than one of them gives."], "rates_per_second": {"about": "At 25, 100, 250 and 400 °C, for crossing one copy of that saddle from the site that its barrier counts from, by transition-state theory with no tunnelling or recrossing. Every method takes r²SCAN+rVV10's prefactors, which treat the adatom alone, on a held slab, as a quantum harmonic oscillator. The prefactors haven't been checked against measurements, and an error of 0.1 eV in a barrier changes a rate 49-fold at 25 °C and 5.6-fold at 400 °C.", "hopping, in the easiest direction": {"prefactor": "2.4e12, 2.4e12, 2.4e12, 2.4e12 (from vibrations of 2.3, 3.6 and 4.9 THz at the site, and 3.6 and 4.7 THz across the saddle)", "r²SCAN+rVV10": "3.3e6, 4.9e7, 1.1e9, 6.0e9", "PBEsol": "9.4e6, 1.1e8, 2.0e9, 9.6e9", "RPBE": "8.0e7, 6.3e8, 6.7e9, 2.5e10", "fastest_over_slowest": "24, 13, 6.2, 4.1"}, "hopping, in any other direction": {"prefactor": "5.5e12, 5.5e12, 5.5e12, 5.4e12 (from vibrations of 2.3, 3.6 and 4.9 THz at the site, and 1.8 and 4.1 THz across the saddle)", "r²SCAN+rVV10": "5.8e-7, 3.7e-3, 8.3e1, 2.1e4", "PBEsol": "3.2e-6, 1.5e-2, 2.2e2, 4.5e4", "RPBE": "2.2e-1, 1.1e2, 1.3e5, 6.3e6", "fastest_over_slowest": "3.8e5, 2.9e4, 1.5e3, 3.0e2"}, "exchange with a surface atom": {"prefactor": "2.4e12, 2.4e12, 2.4e12, 2.4e12 (assumed to be that for hopping in the easiest direction, so these rates may be tenfold off or more)", "r²SCAN+rVV10": "7.3e-17, 3.9e-11, 1.3e-4, 5.6e-1", "PBEsol": "1.6e-15, 4.7e-10, 7.9e-4, 2.2e0", "RPBE": "1.3e-13, 1.6e-8, 9.7e-3, 1.6e1", "fastest_over_slowest": "1.8e3, 4.0e2, 72, 28"}}, "routes_in_r²SCAN+rVV10": {"barrier for hopping, in the easiest direction": "The route runs along the close-packed rows. On the corrected potential the route has 1 move, of 2.7 Å, and advances by (-2.7, 0.0) Å.", "barrier for hopping, in any other direction": "The route runs across the close-packed rows. On the corrected potential the route has 1 move, of 4.5 Å, and advances by (0.0, -4.5) Å.", "barrier for exchange with a surface atom": "On the corrected potential the Mo atom that is pushed out ends 5.2 Å from where the adatom was, across the close-packed rows."}, "sites_and_saddles_in_r²SCAN+rVV10": {"lowest site": {"nearest_neighbours_A": "1 Mo at 2.58, 2 Mo at 2.72, 1 Mo at 2.96, 2 Mo at 3.06", "height_over_the_clean_slab's_outermost_atom_A": 1.25, "most_displaced_atom_of_the_slab": "Mo, by 0.08 Å", "adatom's_Bader_charge_e": -0.19, "adatom's_Hirshfeld_moment_muB": 0.02, "cell's_moment_muB": 0.57, "change_in_the_work_function_eV": 0.08, "atoms_around_the_adatom_A": "Zn 0.00 0.00 0.00; Mo 0.91 0.00 -2.42; Mo -0.91 -2.25 -1.23; Mo -0.91 2.25 -1.23; Mo -1.85 0.00 -2.31; Mo 1.77 2.17 -1.23; Mo 1.77 -2.17 -1.23"}, "saddle of the hop in the easiest direction": {"energy_over_the_lowest_site_eV": 0.347, "nearest_neighbours_A": "1 Mo at 2.62, 2 Mo at 2.68", "height_over_the_clean_slab's_outermost_atom_A": 1.4, "most_displaced_atom_of_the_slab": "Mo, by 0.07 Å", "adatom's_Bader_charge_e": -0.11, "adatom's_Hirshfeld_moment_muB": 0.03, "cell's_moment_muB": 0.47, "change_in_the_work_function_eV": 0.07, "adatom's_rough_share_of_the_motion_along_the_path": 0.97, "atoms_around_the_adatom_A": "Zn 0.00 0.00 0.00; Mo -0.62 0.00 -2.55; Mo 0.34 2.26 -1.39; Mo 0.34 -2.26 -1.39; Mo 2.13 0.00 -2.47; Mo -2.33 2.21 -1.36; Mo -2.33 -2.21 -1.36; Mo 3.04 2.22 -1.38; Mo 3.04 -2.22 -1.38; Mo -3.31 0.00 -2.49"}, "saddle of the hop in another direction": {"energy_over_the_lowest_site_eV": 1.123, "nearest_neighbours_A": "1 Mo at 2.62, 1 Mo at 2.74", "height_over_the_clean_slab's_outermost_atom_A": 2.3, "most_displaced_atom_of_the_slab": "Mo, by 0.04 Å", "adatom's_Bader_charge_e": -0.05, "adatom's_Hirshfeld_moment_muB": 0.01, "cell's_moment_muB": 0.08, "change_in_the_work_function_eV": -0.12, "adatom's_rough_share_of_the_motion_along_the_path": 0.99, "atoms_around_the_adatom_A": "Zn 0.00 0.00 0.00; Mo -1.27 0.01 -2.29; Mo 1.51 0.01 -2.29; Mo 0.53 -2.21 -3.39; Mo 0.53 2.23 -3.39; Mo -3.96 0.01 -2.28; Mo -2.20 -2.22 -3.39; Mo -2.20 2.24 -3.39"}, "saddle of the exchange": {"energy_over_the_lowest_site_eV": 1.687, "nearest_neighbours_A": "1 Mo at 2.59, 1 Mo at 2.64, 1 Mo at 2.68, 1 Mo at 2.89", "height_over_the_clean_slab's_outermost_atom_A": 0.92, "most_displaced_atom_of_the_slab": "Mo, by 1.38 Å, with its neighbours 1 Mo at 2.41, 1 Mo at 2.44, 1 Mo at 2.59 Å", "adatom's_Bader_charge_e": -0.22, "adatom's_Hirshfeld_moment_muB": 0.01, "cell's_moment_muB": 0.68, "change_in_the_work_function_eV": -0.02, "adatom's_rough_share_of_the_motion_along_the_path": 0.33, "atoms_around_the_adatom_A": "Zn 0.00 0.00 0.00; Mo -1.26 0.90 -2.08; Mo 0.25 -2.59 -0.44; Mo 1.54 0.83 -2.03; Mo 2.45 -1.29 -0.84; Mo -0.22 3.03 -0.92; Mo -2.76 -1.36 -0.97; Mo 0.58 -1.41 -3.21; Mo 2.48 3.03 -0.92; Mo -2.12 -1.37 -3.31"}, "end of the exchange": {"nearest_neighbours_A": "1 Mo at 2.69, 1 Mo at 2.75, 2 Mo at 2.76, 1 Mo at 2.78, 1 Mo at 2.98, 1 Mo at 3.03, 1 Mo at 3.04, 1 Mo at 3.14", "height_over_the_clean_slab's_outermost_atom_A": 0.14, "most_displaced_atom_of_the_slab": "Mo, by 3.01 Å, with its neighbours 1 Mo at 2.36, 1 Mo at 2.56, 1 Mo at 2.60 Å", "place": "in the place of the atom that it pushed out", "adatom's_Bader_charge_e": -0.19, "adatom's_Hirshfeld_moment_muB": 0.0, "cell's_moment_muB": 0.68, "change_in_the_work_function_eV": -0.06, "atoms_around_the_adatom_A": "Zn 0.00 0.00 0.00; Mo 0.81 -0.01 -2.56; Mo -1.01 2.24 -1.23; Mo -0.96 -2.23 -1.30; Mo -2.76 -0.05 -0.12; Mo 2.78 0.01 -0.16; Mo -1.80 -2.19 0.91; Mo 1.72 2.17 -1.23; Mo 1.75 -2.16 -1.22; Mo -1.89 0.01 -2.50"}}, "clean_surface": {"work_function_eV": {"r²SCAN+rVV10": 4.17, "PBEsol": 4.17, "RPBE": 3.91}, "top_layer's_d_band_centre_from_the_Fermi_level_eV": {"r²SCAN+rVV10": {"Mo": -0.21}}, "largest_Hirshfeld_moment_of_an_atom_muB": {"r²SCAN+rVV10": 0.22, "PBEsol": 0.0, "RPBE": 0.0}}, "free_atom": {"moment_muB": {"r²SCAN+rVV10": 0.0, "PBEsol": 0.0, "RPBE": 0.0}}, "notes_on_the_results": {"doubts": ["For the saddle of the hop in the easiest direction, the program warned in r²SCAN+rVV10 that it couldn't confirm the electronic state as the lowest.", "The clean slab is magnetic in r²SCAN+rVV10 (up to 0.22 μB on an atom), but not in PBEsol and RPBE. That magnetism may be an error of the functional, which its values then carry."]}, "run_times": ["r²SCAN+rVV10 relaxation of a bulk metal in the DFT code (1 atoms): 9 s on 8 vCPUs (AMD EPYC).", "r²SCAN+rVV10 relaxation of a clean slab (84 atoms): 2,131 s on 16 vCPUs (AMD EPYC).", "search for sites and paths on the learned potential PET-MAD-S v1.6.0 (85 atoms): 191 s on 8 vCPUs (Intel Xeon).", "r²SCAN+rVV10 single points that steer the search in the DFT code, 4 runs (85 atoms): 10 to 27 s each on one H100.", "search for sites and paths on the learned potential PET-OMat-S v1.0.0, corrected to the DFT points so far, 4 runs (85 atoms): 121 to 269 s each on 8 vCPUs (AMD EPYC, Intel Xeon).", "r²SCAN+rVV10 points that settle a minimum, and its search for lower states, in the DFT code, 2 runs (85 atoms): 127 to 185 s each on one H100.", "r²SCAN+rVV10 points that settle a saddle, and its search for lower states, in the DFT code, 3 runs (85 atoms): 130 to 228 s each on one H100.", "r²SCAN+rVV10 single point of a clean slab, with the search for lower states, in the DFT code (84 atoms): 2,612 s on 16 vCPUs (AMD EPYC).", "r²SCAN+rVV10 states of a free atom in the DFT code (1 atoms): 23 s on 8 vCPUs (AMD EPYC).", "r²SCAN+rVV10 single points for the adatom's vibrations in the DFT code, 3 runs (85 atoms): 63 to 82 s each on one H100.", "PBEsol relaxation of a bulk metal in the DFT code (1 atoms): 7 s on 8 vCPUs (AMD EPYC).", "PBEsol relaxation of a clean slab, 2 runs (84 atoms): 53 to 301 s each on 16 vCPUs (AMD EPYC).", "PBEsol single point of a clean slab, with the search for lower states, in the DFT code (84 atoms): 290 s on 16 vCPUs (AMD EPYC).", "PBEsol states of a free atom in the DFT code (1 atoms): 11 s on 8 vCPUs (AMD EPYC).", "PBEsol points that settle a minimum, and its search for lower states, in the DFT code (85 atoms): 36 s on one H100.", "PBEsol points that settle a saddle, and its search for lower states, in the DFT code, 3 runs (85 atoms): 33 to 40 s each on one H100.", "RPBE relaxation of a bulk metal in the DFT code (1 atoms): 7 s on 8 vCPUs (AMD EPYC).", "RPBE relaxation of a clean slab, 2 runs (84 atoms): 43 to 375 s each on 16 vCPUs (AMD EPYC).", "RPBE single point of a clean slab, with the search for lower states, in the DFT code (84 atoms): 322 s on 16 vCPUs (AMD EPYC).", "RPBE states of a free atom in the DFT code (1 atoms): 7 s on 8 vCPUs (AMD EPYC).", "RPBE points that settle a minimum, and its search for lower states, in the DFT code (85 atoms): 35 s on one H100.", "RPBE points that settle a saddle, and its search for lower states, in the DFT code, 3 runs (85 atoms): 41 to 66 s each on one H100."]}